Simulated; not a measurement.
{"formula": "C2H3InO5", "space_group": "I-42d", "property": "Raman spectrum", "method": {"name": "harmonic modes at Γ, from force constants by displacements in r²SCAN+rVV10, and Born charges and Raman tensors by perturbation theory in r²SCAN, with Placzek's formula for a powder's areas at 532 nm and 300 K, off resonance", "program": "The DFT code, with our own scripts for the modes, their symmetries and their areas", "known_error": "In our tests on 40 insulators, half of 110 measured Raman lines were met within 1.4%, and nine in ten within 7%; the line of largest area was the one that is measured strongest in 8 of 10 crystals (whose spectra we took from memory), and no efficiency was set against a measured one."}, "notes": ["Strongest means of largest area. Widths aren't calculated, and a narrow line may stand taller.", "Only a few kinds of bond are examined in naming a mode's motion, so it may also stretch others.", "Polar modes are given at their transverse frequencies, with only the Raman area that is scattered within about 15 cm⁻¹ of those. Their longitudinal and oblique waves scatter at other frequencies, and are left out of the lines, the total and the shares.", "Stability away from Γ wasn't calculated.", "The remaining notes are on the crystal's structure and ground state.", "The gap in r²SCAN+rVV10 is typically 20 to 30% too narrow, by our tests."], "caution": "Some of these results are doubtful; see the notes after them.", "values": {"lines_allowed_by_symmetry": 79, "strongest_line_cm-1": 3040, "strongest_line_percent_of_area": 13, "strongest_line_efficiency_1e-9_per_cm_per_sr": 59, "total_efficiency_1e-9_per_cm_per_sr": 450, "lines": [{"frequency_cm-1": 31, "symmetry": "B2", "area_percent_of_strongest": null, "kinetic_energy_and_motion": "In 52%, O 38%"}, {"frequency_cm-1": 73, "symmetry": "E", "area_percent_of_strongest": 22, "kinetic_energy_and_motion": "O 56%, In 38%"}, {"frequency_cm-1": 77, "symmetry": "B2", "area_percent_of_strongest": 3, "kinetic_energy_and_motion": "O 54%, C 22%, In 21%; shifts HCO₂ groups"}, {"frequency_cm-1": 82, "symmetry": "E", "area_percent_of_strongest": 30, "kinetic_energy_and_motion": "O 61%, C 23%"}, {"frequency_cm-1": 98, "symmetry": "B1", "area_percent_of_strongest": 2, "kinetic_energy_and_motion": "O 71%; shifts HCO₂ groups"}, {"frequency_cm-1": 103, "symmetry": "A1", "area_percent_of_strongest": 27, "kinetic_energy_and_motion": "O 47%, In 46%"}, {"frequency_cm-1": 107, "symmetry": "E", "area_percent_of_strongest": 4, "kinetic_energy_and_motion": "O 39%, In 35%, C 19%"}, {"frequency_cm-1": 108, "symmetry": "B2", "area_percent_of_strongest": 2, "kinetic_energy_and_motion": "O 87%; shifts OH groups"}, {"frequency_cm-1": 123, "symmetry": "E", "area_percent_of_strongest": "<1", "kinetic_energy_and_motion": "O 64%, C 23%; shifts HCO₂ groups"}, {"frequency_cm-1": 132, "symmetry": "A1", "area_percent_of_strongest": 30, "kinetic_energy_and_motion": "O 86%; turns HCO₂ groups"}, {"frequency_cm-1": 133, "symmetry": "B2", "area_percent_of_strongest": 16, "kinetic_energy_and_motion": "O 67%; turns HCO₂ groups"}, {"frequency_cm-1": 136, "symmetry": "B1", "area_percent_of_strongest": 18, "kinetic_energy_and_motion": "O 78%; turns HCO₂ groups"}, {"frequency_cm-1": 138, "symmetry": "E", "area_percent_of_strongest": 3, "kinetic_energy_and_motion": "O 65%, In 24%"}, {"frequency_cm-1": 166, "symmetry": "E", "area_percent_of_strongest": 6, "kinetic_energy_and_motion": "O 66%"}, {"frequency_cm-1": 168, "symmetry": "A1", "area_percent_of_strongest": 15, "kinetic_energy_and_motion": "O 39%, C 38%; shifts HCO₂ groups"}, {"frequency_cm-1": 171, "symmetry": "B1", "area_percent_of_strongest": "<1", "kinetic_energy_and_motion": "In 51%, C 23%, O 19%"}, {"frequency_cm-1": 181, "symmetry": "E", "area_percent_of_strongest": 12, "kinetic_energy_and_motion": "O 62%, In 21%"}, {"frequency_cm-1": 191, "symmetry": "B2", "area_percent_of_strongest": 3, "kinetic_energy_and_motion": "O 48%, In 33%"}, {"frequency_cm-1": 204, "symmetry": "E", "area_percent_of_strongest": "<1", "kinetic_energy_and_motion": "O 64%, In 19%"}, {"frequency_cm-1": 213, "symmetry": "B1", "area_percent_of_strongest": "<1", "kinetic_energy_and_motion": "O 63%, C 25%; shifts HCO₂ groups"}, {"frequency_cm-1": 228, "symmetry": "E", "area_percent_of_strongest": "<1", "kinetic_energy_and_motion": "O 66%, C 24%; shifts HCO₂ groups"}, {"frequency_cm-1": 228, "symmetry": "A1", "area_percent_of_strongest": 14, "kinetic_energy_and_motion": "O 67%, C 27%; shifts HCO₂ groups"}, {"frequency_cm-1": 244, "symmetry": "A1", "area_percent_of_strongest": 8, "kinetic_energy_and_motion": "O 63%, C 24%; shifts HCO₂ groups"}, {"frequency_cm-1": 248, "symmetry": "E", "area_percent_of_strongest": 11, "kinetic_energy_and_motion": "O 54%, C 19%, In 19%"}, {"frequency_cm-1": 250, "symmetry": "B2", "area_percent_of_strongest": "<1", "kinetic_energy_and_motion": "O 81%; shifts HCO₂ groups"}, {"frequency_cm-1": 253, "symmetry": "E", "area_percent_of_strongest": 5, "kinetic_energy_and_motion": "O 53%, C 24%, H 18%; turns HCO₂ groups"}, {"frequency_cm-1": 260, "symmetry": "B2", "area_percent_of_strongest": 23, "kinetic_energy_and_motion": "O 47%, C 25%, H 23%; turns HCO₂ groups"}, {"frequency_cm-1": 264, "symmetry": "B1", "area_percent_of_strongest": "<1", "kinetic_energy_and_motion": "O 71%, H 15%; turns HCO₂ groups"}, {"frequency_cm-1": 273, "symmetry": "E", "area_percent_of_strongest": 6, "kinetic_energy_and_motion": "O 65%, C 18%; shifts HCO₂ groups"}, {"frequency_cm-1": 282, "symmetry": "E", "area_percent_of_strongest": "<1", "kinetic_energy_and_motion": "O 60%, H 21%, C 16%; turns HCO₂ groups"}, {"frequency_cm-1": 293, "symmetry": "A1", "area_percent_of_strongest": 11, "kinetic_energy_and_motion": "O 49%, H 28%, C 20%; turns HCO₂ groups"}, {"frequency_cm-1": 302, "symmetry": "B1", "area_percent_of_strongest": "<1", "kinetic_energy_and_motion": "O 62%, C 15%"}, {"frequency_cm-1": 330, "symmetry": "E", "area_percent_of_strongest": "<1", "kinetic_energy_and_motion": "O 85%; turns HCO₂ groups"}, {"frequency_cm-1": 330, "symmetry": "B1", "area_percent_of_strongest": "<1", "kinetic_energy_and_motion": "O 68%, C 23%; shifts HCO₂ groups"}, {"frequency_cm-1": 346, "symmetry": "B2", "area_percent_of_strongest": 2, "kinetic_energy_and_motion": "O 71%, In 15%; turns HCO₂ groups"}, {"frequency_cm-1": 352, "symmetry": "A1", "area_percent_of_strongest": 95, "kinetic_energy_and_motion": "O 77%, In 15%; stretches In–O"}, {"frequency_cm-1": 362, "symmetry": "E", "area_percent_of_strongest": 2, "kinetic_energy_and_motion": "O 70%, In 19%; turns HCO₂ groups"}, {"frequency_cm-1": 376, "symmetry": "A1", "area_percent_of_strongest": 65, "kinetic_energy_and_motion": "O 92%; shifts OH groups"}, {"frequency_cm-1": 389, "symmetry": "B1", "area_percent_of_strongest": "<1", "kinetic_energy_and_motion": "O 87%; shifts OH groups"}, {"frequency_cm-1": 399, "symmetry": "E", "area_percent_of_strongest": 2, "kinetic_energy_and_motion": "O 81%; shifts OH groups"}, {"frequency_cm-1": 527, "symmetry": "B2", "area_percent_of_strongest": "<1", "kinetic_energy_and_motion": "O 83%; shifts OH groups"}, {"frequency_cm-1": 573, "symmetry": "E", "area_percent_of_strongest": 1, "kinetic_energy_and_motion": "O 86%; shifts OH groups"}, {"frequency_cm-1": 640, "symmetry": "E", "area_percent_of_strongest": "<1", "kinetic_energy_and_motion": "H 96%; turns OH groups"}, {"frequency_cm-1": 651, "symmetry": "B2", "area_percent_of_strongest": "<1", "kinetic_energy_and_motion": "H 95%; turns OH groups"}, {"frequency_cm-1": 801, "symmetry": "E", "area_percent_of_strongest": 2, "kinetic_energy_and_motion": "O 74%, C 22%; bends HCO₂ groups"}, {"frequency_cm-1": 805, "symmetry": "B2", "area_percent_of_strongest": "<1", "kinetic_energy_and_motion": "O 74%, C 23%; bends HCO₂ groups"}, {"frequency_cm-1": 805, "symmetry": "A1", "area_percent_of_strongest": "<1", "kinetic_energy_and_motion": "O 75%, C 23%; bends HCO₂ groups"}, {"frequency_cm-1": 811, "symmetry": "E", "area_percent_of_strongest": "<1", "kinetic_energy_and_motion": "O 75%, C 23%; bends HCO₂ groups"}, {"frequency_cm-1": 815, "symmetry": "B1", "area_percent_of_strongest": "<1", "kinetic_energy_and_motion": "O 76%, C 22%; bends HCO₂ groups"}, {"frequency_cm-1": 990, "symmetry": "E", "area_percent_of_strongest": 6, "kinetic_energy_and_motion": "H 88%; turns OH groups"}, {"frequency_cm-1": 995, "symmetry": "B2", "area_percent_of_strongest": 2, "kinetic_energy_and_motion": "H 88%; turns OH groups"}, {"frequency_cm-1": 1082, "symmetry": "B2", "area_percent_of_strongest": "<1", "kinetic_energy_and_motion": "H 60%, C 35%; bends HCO₂ groups"}, {"frequency_cm-1": 1083, "symmetry": "B1", "area_percent_of_strongest": "<1", "kinetic_energy_and_motion": "H 59%, C 36%; bends HCO₂ groups"}, {"frequency_cm-1": 1084, "symmetry": "E", "area_percent_of_strongest": "<1", "kinetic_energy_and_motion": "H 60%, C 35%; bends HCO₂ groups"}, {"frequency_cm-1": 1085, "symmetry": "E", "area_percent_of_strongest": "<1", "kinetic_energy_and_motion": "H 59%, C 36%; bends HCO₂ groups"}, {"frequency_cm-1": 1086, "symmetry": "A1", "area_percent_of_strongest": 1, "kinetic_energy_and_motion": "H 59%, C 36%; bends HCO₂ groups"}, {"frequency_cm-1": 1362, "symmetry": "B2", "area_percent_of_strongest": "<1", "kinetic_energy_and_motion": "H 64%, O 25%; bends HCO₂ groups"}, {"frequency_cm-1": 1366, "symmetry": "E", "area_percent_of_strongest": "<1", "kinetic_energy_and_motion": "H 64%, O 25%; bends HCO₂ groups"}, {"frequency_cm-1": 1366, "symmetry": "B1", "area_percent_of_strongest": 1, "kinetic_energy_and_motion": "H 68%, O 23%; bends HCO₂ groups"}, {"frequency_cm-1": 1370, "symmetry": "E", "area_percent_of_strongest": 5, "kinetic_energy_and_motion": "H 70%, O 22%; bends HCO₂ groups"}, {"frequency_cm-1": 1380, "symmetry": "A1", "area_percent_of_strongest": 29, "kinetic_energy_and_motion": "H 72%, O 20%; bends HCO₂ groups"}, {"frequency_cm-1": 1397, "symmetry": "B2", "area_percent_of_strongest": 6, "kinetic_energy_and_motion": "O 46%, C 31%, H 23%; stretches C–O symmetrically"}, {"frequency_cm-1": 1398, "symmetry": "E", "area_percent_of_strongest": 22, "kinetic_energy_and_motion": "O 44%, C 30%, H 26%; stretches C–O symmetrically"}, {"frequency_cm-1": 1399, "symmetry": "A1", "area_percent_of_strongest": 21, "kinetic_energy_and_motion": "O 48%, C 33%, H 19%; stretches C–O symmetrically"}, {"frequency_cm-1": 1404, "symmetry": "E", "area_percent_of_strongest": 4, "kinetic_energy_and_motion": "O 48%, C 34%, H 18%; stretches C–O symmetrically"}, {"frequency_cm-1": 1405, "symmetry": "B1", "area_percent_of_strongest": "<1", "kinetic_energy_and_motion": "O 46%, C 32%, H 22%; stretches C–O symmetrically"}, {"frequency_cm-1": 1561, "symmetry": "A1", "area_percent_of_strongest": "<1", "kinetic_energy_and_motion": "C 70%, O 25%; stretches C–O antisymmetrically"}, {"frequency_cm-1": 1574, "symmetry": "E", "area_percent_of_strongest": 2, "kinetic_energy_and_motion": "C 69%, O 23%; stretches C–O antisymmetrically"}, {"frequency_cm-1": 1577, "symmetry": "B2", "area_percent_of_strongest": "<1", "kinetic_energy_and_motion": "C 68%, O 22%; stretches C–O antisymmetrically"}, {"frequency_cm-1": 1623, "symmetry": "E", "area_percent_of_strongest": "<1", "kinetic_energy_and_motion": "C 68%, O 26%; stretches C–O antisymmetrically"}, {"frequency_cm-1": 1648, "symmetry": "B1", "area_percent_of_strongest": "<1", "kinetic_energy_and_motion": "C 67%, O 27%; stretches C–O antisymmetrically"}, {"frequency_cm-1": 3035, "symmetry": "E", "area_percent_of_strongest": 52, "kinetic_energy_and_motion": "H 92%; stretches C–H"}, {"frequency_cm-1": 3036, "symmetry": "B2", "area_percent_of_strongest": 7, "kinetic_energy_and_motion": "H 92%; stretches C–H"}, {"frequency_cm-1": 3038, "symmetry": "E", "area_percent_of_strongest": 4, "kinetic_energy_and_motion": "H 92%; stretches C–H"}, {"frequency_cm-1": 3040, "symmetry": "A1", "area_percent_of_strongest": 100, "kinetic_energy_and_motion": "H 92%; stretches C–H"}, {"frequency_cm-1": 3040, "symmetry": "B1", "area_percent_of_strongest": 16, "kinetic_energy_and_motion": "H 92%; stretches C–H"}, {"frequency_cm-1": 3620, "symmetry": "E", "area_percent_of_strongest": 4, "kinetic_energy_and_motion": "H 94%; stretches O–H"}, {"frequency_cm-1": 3621, "symmetry": "A1", "area_percent_of_strongest": 38, "kinetic_energy_and_motion": "H 94%; stretches O–H"}, {"frequency_cm-1": 3627, "symmetry": "B1", "area_percent_of_strongest": 3, "kinetic_energy_and_motion": "H 94%; stretches O–H"}], "optical_modes_by_where_symmetry_allows_them": {"Raman": "15A1 + 15B1", "Raman and infrared": "17B2 + 32E", "neither Raman nor infrared": "18A2"}, "mean_electronic_permittivity": 2.64}, "structure": {"cell": {"a": 12.297, "c": 6.15}, "sites": [["In", "8d", 0.1444, 0.25, 0.125], ["H", "8d", 0.8804, 0.25, 0.125], ["H", "16e", 0.0624, 0.1238, 0.6654], ["C", "16e", 0.0093, 0.6436, 0.4856], ["O", "8d", 0.8013, 0.25, 0.125], ["O", "16e", 0.0025, 0.1869, 0.9482], ["O", "16e", 0.1009, 0.6213, 0.5656]], "relaxed_in": "r²SCAN+rVV10", "starting_structure": "a measured one from the Crystallography Open Database"}, "ground_state": {"method": "r²SCAN+rVV10", "program": "dft", "energy_above_hull_meV_per_atom": 96, "magnetic_order": "none"}, "notes_on_the_results": {"notes": ["Its lines under 50 cm⁻¹ aren't counted among the strongest, in the shares or in the efficiencies. They lie close to the laser's own line, and their areas go nearly as the inverse square of an unsure frequency. As calculated, and in percent of the strongest line above 50 cm⁻¹, the area is 9 at 31 cm⁻¹.", "The line at 352 cm⁻¹ is 95% as strong as the strongest, so a small error could make them change places.", "In the vibration at 3040 cm⁻¹, with the largest move of an atom taken as 0.1 Å, the first-order changes of length include +0.11 Å for C–H (1.10 Å long).", "For the three strongest lines above 50 cm⁻¹, the sites with at least 15% of the kinetic energy are: H2 (92%) in the A1 line at 3040 cm⁻¹; O3 (54%) and In (15%) in the A1 line at 352 cm⁻¹; O1 (69%) in the A1 line at 376 cm⁻¹. An element's sites are numbered in the structure's order."]}, "run_times": {"this_property": ["r²SCAN+rVV10 finite-difference Γ-point phonons with their ground state (44 atoms, 24 k-points): 5.9 min on 16 vCPUs (Intel Xeon).", "r²SCAN DFPT permittivity and Born charges with their ground state (44 atoms, 24 k-points, further k-points of its own for the field's response): 24 s on 16 vCPUs (Intel Xeon).", "r²SCAN DFPT Raman tensors and χ⁽²⁾ with their ground state (44 atoms, 3×3×3 k-mesh, further k-points of its own for the field's response): 84 s on 16 vCPUs (Intel Xeon).", "Together these used 2.1 vCPU-hours."]}}